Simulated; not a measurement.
{"formula": "Cu2CoSeO6", "space_group": "P-1", "property": "refractive index and optical absorption", "method": {"name": "r²SCAN+U by independent particles, moved to HSE06's gap, without excitons, local fields, phonons or spin–orbit coupling", "program": "dft", "known_error": "We have no test on magnets, and in our tests on 54 other crystals with direct gaps over 1.2 eV, it missed the refractive index measured below the gap by 3% on average."}, "notes": ["HSE06 can hold up moments and open a false gap in a compound that is really a metal, as many with one d electron or a mixed valence are.", "The onsets share the error of HSE06's gap. In our tests on 44 magnetic insulators of 3d metals, HSE06 missed the measured gap, mostly an edge of absorption, by 0.7 eV on average, and was usually too wide.", "The remaining notes are on the crystal's structure and ground state.", "r²SCAN binds monovalent Cu in oxides too weakly against divalent Cu and the metal, by about 0.1 eV for each Cu atom in our test against measurement. So it makes Cu₂O unstable against CuO and Cu, though the real one is stable.", "r²SCAN+U can choose the wrong magnetic order, or give one to a crystal that really has none.", "With a U, an order of the d orbitals can distort a crystal far more than it really does."], "caution": "Some of these results are doubtful; see the notes after them.", "structure": {"cell": {"a": 5.3, "b": 5.654, "c": 6.905, "alpha": 84.69, "beta": 85.42, "gamma": 87.74}, "sites": [["Cu", "2i", 0.221, 0.1475, 0.2521], ["Cu", "2i", 0.2606, 0.6333, 0.935], ["Co", "2i", 0.2514, 0.6167, 0.4236], ["Se", "2i", 0.2415, 0.2133, 0.7531], ["O", "2i", 0.0652, 0.6362, 0.1806], ["O", "2i", 0.1171, 0.2534, 0.5046], ["O", "2i", 0.1238, 0.9292, 0.8137], ["O", "2i", 0.3418, 0.2703, 0.9957], ["O", "2i", 0.383, 0.5178, 0.6867], ["O", "2i", 0.4581, 0.8981, 0.3298]], "relaxed_in": "r²SCAN+U (U = 2.3 eV on Co)", "starting_structure": "a calculated one from the Alexandria database"}, "values": {"refractive_index_at_long_wavelengths": 2.45, "electronic_permittivity": 6.02, "refractive_index_at_589_nm": 3.21, "refractive_index_at_589_nm_by_polarisation": {"at 37° from b": 2.89, "nearly perpendicular to the ab plane": 3.29, "at 40° from a": 3.41}, "birefringence_at_long_wavelengths": 0.261, "birefringence_at_589_nm": 0.517, "abbe_number": null, "onset_of_direct_absorption_at_1_per_μm_eV": 2.06, "onset_above_band_gap_eV": 0.09, "onset_of_direct_absorption_at_10_per_μm_eV": 2.18, "direct_absorption_at_589_nm_per_μm": 2.8, "efficiency_of_an_ideal_solar_cell_0.5_μm_thick_by_direct_absorption_percent": 20.2}, "ground_state": {"method": "r²SCAN+U", "program": "dft", "energy_above_hull_meV_per_atom": 140, "magnetic_order": "antiferromagnetic"}, "notes_on_the_results": {"notes": ["Every transition is moved up by 1.48 eV, which makes the least direct gap 2.05 eV, as in HSE06. The band gap in HSE06 is 1.97 eV, and without phonons nothing is absorbed between the two.", "The transition across r²SCAN+U's least direct gap is weak: its Kane energy 2|p|²/m is 0.02 eV, as a mean over polarisations. No transition at that point up to 3.0 eV higher has a mean Kane energy of 1 eV.", "The polarisations' onsets lie close together: their spread, from where one reaches 1 per μm to where all do, is 0.06 eV.", "Up to 9 eV, the mean ε₂, smoothed by 0.1 eV, has a peak of 5.1 at 2.5 eV.", "Light of 589 nm lies above the direct gap, so the index there is the real part of a complex one, which we haven't tested and which can change fast with the wavelength. The mean index doesn't rise from 656 nm to 486, where it is 2.82 and 2.65, so it has no Abbe number.", "Sunlight (AM1.5G) offers 15.2 mA/cm² above the band gap of 1.97 eV, of which a film 500 nm thick on a mirror, with no reflection at its front, absorbs 13.2 by direct transitions. With only the radiative loss of a perfect absorber with that gap, a film's efficiency would be 20.2%. That is as uncertain as the absorption near the edge.", "The shift exceeds the gap that it corrects, so the strength of the absorption near the edge is uncertain. Where that absorption is strong, the index is uncertain too, even at long wavelengths. In a magnet one shift for all transitions is crude, and those within an ion's own shell, which colour many such crystals, are missing.", "The remaining notes are on the crystal's structure and ground state.", "The crystal's relaxation began in space group C2/c with 20 atoms in the primitive cell, and didn't keep that symmetry.", "The crystal has moments on Cu, which has no U, and in our tests on such compounds the gap in r²SCAN+U was typically a third of HSE06's."]}, "run_times": {"this_property": ["HSE06 single point with band energies (40 atoms, 18 k-points, bands at 9 k-points, spin-polarised): 97 s on 32 vCPUs (AMD EPYC).", "r²SCAN+U single point with independent-particle optics (40 atoms, 100 k-points, 50-point k-mesh for the optics, 333 bands, k·p interpolation between the k-points, spin-polarised): 4.3 min on 16 vCPUs (AMD EPYC).", "r²SCAN+U single point with independent-particle optics (40 atoms, 100 k-points, 1 k-point for the optics, 69 empty bands, spin-polarised): 3.7 min on 16 vCPUs (AMD EPYC).", "Together these used 3.0 vCPU-hours."]}}